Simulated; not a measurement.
{"formula": "V2WCr6", "space_group": "R-3", "property": "Bader charges", "method": {"name": "r²SCAN, with Bader's analysis of the density", "program": "our DFT code", "known_error": "In our tests on over 100 crystals, our DFT code's and VASP's mean charges of an element differed by 0.01 e in the median, and by about 0.3 e at most, in perchlorates, where our DFT code's match a calculation with all the electrons."}, "notes": ["A Bader charge is not an oxidation state: in a salt it's usually smaller, and in an alloy it also counts how the atoms share the space.", "Our own script averages the atoms' charges, and gives any maximum of the density on a bond between two like atoms of a non-metal or metalloid to those atoms.", "Electrons between the atoms, as in an electride, count as an atom's unless the density has a maximum there.", "The values leave out spin–orbit coupling.", "The remaining notes are on the crystal's structure and ground state.", "r²SCAN puts the magnetic metals Cr, Fe and Co too low in energy beside many of their compounds, so one that has been made can seem unstable, most of all where that element is among its competing phases.", "r²SCAN can give a metal moments that are too large, or that the real one lacks, and can choose the wrong order."], "values": {"mean_charges_e": {"V": 0.47, "W": -0.88, "Cr": -0.01}, "mean_basin_volumes_Å3": {"V": 11.5, "W": 18.9, "Cr": 12.8}}, "structure": {"cell": {"a": 7.288, "c": 7.73}, "sites": [["V", "6c", 0, 0, 0.3324], ["W", "3a", 0, 0, 0], ["Cr", "18f", 0.0017, 0.3355, 0.1103]], "relaxed_in": "r²SCAN", "starting_structure": "a calculated one from the Alexandria database"}, "ground_state": {"method": "r²SCAN", "program": "our DFT code", "energy_above_hull_meV_per_atom": 100, "magnetic_order": "antiferromagnetic"}, "run_times": {"this_property": ["Our DFT code, r²SCAN single point with Bader charges (18 atoms, 448 k-points, spin-polarised): 45 s on 16 vCPUs (AMD EPYC)."]}}